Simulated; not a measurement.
{"reaction": "MgCp2(NMe3) → MgCp2 + NMe3", "what": "Loss of NMe3 from bis(cyclopentadienyl)(trimethylamine)magnesium as a neutral molecule, in the gas", "ligands": {"Cp": "cyclopentadienyl", "NMe3": "trimethylamine"}, "about": "Each species is calculated as one uncharged molecule in vacuum, in its lowest form found, whatever its form in a real solid, liquid or vapour. Molecules are chosen to fill series, and some have never been made.", "series": ["Loss of L from MgCp2L as a neutral molecule, in the gas"], "method": {"program": "The DFT code, in Gaussian basis sets, with all electrons and scalar relativity (X2C).", "structures": "Shapes, conformers and spins were searched with the learned potential OrbMol-v2. The lowest few of each spin were then relaxed in PBE0-D3(BJ), which also gave the harmonic vibrations. That used x2c-TZVPPall on C and H, and the energies' basis on other atoms.", "energies": "Single points on those structures, each with a search for lower electronic states, in x2c-TZVPPall (quadruple zeta from K on) with added diffuse functions, and with no counterpoise correction. Open shells are unrestricted, and so is a singlet where that lowers it. Each species has the spin that is lowest in ωB97M-V, which is the main method. ωB97M(2) is a double hybrid.", "CCSD(T)": "On restricted Hartree–Fock orbitals, in x2c-TZVPPall, plus MP2's change on going to x2c-QZVPPall with added diffuse functions. Hf to Hg instead have cc-pwCVTZ-PP and cc-pwCVQZ-PP, with core potentials. The valence is correlated, with any shells just under it, and the rest is frozen. It isn't extrapolated to a complete basis.", "thermal_terms": "An ideal gas at 1 bar, of rigid rotors with PBE0-D3(BJ)'s unscaled harmonic vibrations. The entropy of modes under about 100 cm⁻¹ is damped by Grimme's formula. Only one conformer counts, so entropies and free energies of floppy molecules are rough. All the methods share these terms, and the spin–orbit shift.", "charges_and_bond_orders": "Intrinsic charges and spin populations come from the DFT code's own form of intrinsic atomic orbitals, and bond orders are Wiberg–Mayer indices in similar orbitals.", "spin_orbit_coupling": "Only degenerate radicals' first-order lowering is counted, from their PBE0 orbitals, or for a free atom from the DFT code's built-in PBE atom."}, "check_against_measurements": "This reaction counts as unchecked, as the check had too few cases like it. On 25 measured binding enthalpies of neutral ligands (mostly CO on transition metals, and amines and ethers on group 13), ωB97M-V is off by a mean of 13 kJ/mol (12%), and misses the marks that were set beforehand.", "check_of_the_search": "Of 139 random reactions that were searched again, with 2.5 times the effort and other random starts, 0 of 263 species and 2 of 32 saddles came out over 4 kJ/mol lower. The largest fall in a barrier was 41 kJ/mol (13%). The reaction enthalpies moved by a mean of 0.1 kJ/mol (0.04%). That leaves out 1 whose repeat hadn't ended.", "products_less_reactants": {"enthalpy_at_298_K_kJ_per_mol": {"ωB97M-V": 22.6, "PBE0-D3(BJ)": 15.7, "r²SCAN-D4": 14.4, "ωB97M(2)": 20.0, "CCSD(T)": 22.2}, "agreement": "The 5 values agree on its sign. They span 8 kJ/mol, or 36% of ωB97M-V's.", "its_parts_kJ_per_mol": {"ωB97M-V electronic energy": 30.7, "spin–orbit shift": 0.0, "PBE0-D3(BJ) zero-point energy": -7.2, "heating to 298 K": -0.9}, "PBE0-D3(BJ)_entropy_at_298_K_J_per_mol_K": 153, "ωB97M-V_Gibbs_energy_at_1_bar_kJ_per_mol": {"298 K": -23, "500 K": -55, "700 K": -86}, "D3(BJ)_dispersion's_part_of_PBE0's_value_kJ_per_mol": 28.8}, "the_broken_bond_in_PBE0-D3(BJ)": {"ligand": "NMe3", "distances_Å": {"Mg–N": 2.479}, "bond_order": 0.13, "relaxed_force_constant_N_per_m": 18, "ligand's_intrinsic_charge_e": 0.06, "ligand's_Bader_charge_e": -0.01, "electronic_energy_to_part_the_unrelaxed_fragments_kJ_per_mol": 79, "their_relaxation_afterwards_kJ_per_mol": {"the rest": -51, "the ligand": -4}}, "ceilings_on_the_rate": {"method": "A rough ceiling, as no path was searched: the equilibrium constant, times the rate at which the two products would rejoin if every collision of hard spheres 5 Å across did so, and at most kT/h. A barrier to rejoining, a change of spin or the need to line up makes the real rate lower, perhaps by powers of ten. It's the forward rate alone, in the high-pressure limit, so a small molecule at a reactor's pressure can be far slower, and a surface far faster. The rates aren't checked against measurements, and an error of 10 kJ/mol changes one 8-fold at 300 °C. The methods share their entropies, whose error can be tenfold too, and isn't in the spread.", "200 °C": "In every method it's at the cap that kT/h sets, 10^13.0 per s, so the energies don't limit it.", "300 °C": "In every method it's at the cap that kT/h sets, 10^13.1 per s, so the energies don't limit it.", "400 °C": "In every method it's at the cap that kT/h sets, 10^13.1 per s, so the energies don't limit it."}, "species": [{"species": "MgCp2(NMe3)", "name": "bis(cyclopentadienyl)(trimethylamine)magnesium", "formula": "C13H19MgN", "spin": "singlet", "starts_relaxed": {"by the learned potential": 48, "by DFT, until clearly higher": 3}, "in_PBE0-D3(BJ)": {"bonds_to_the_centre": [{"ligand": "Cp", "count": 2, "binds": "by 5 of its 5 possible donor atoms", "distances_Å": {"Mg–C": [2.385, 2.393, 2.43, 2.44, 2.471]}, "sum_of_those_bonds'_orders": 0.27, "ligand's_intrinsic_charge_e": -0.9}, {"ligand": "NMe3", "count": 1, "distances_Å": {"Mg–N": 2.479}, "bond_order": 0.13, "relaxed_force_constant_N_per_m": 18, "ligand's_intrinsic_charge_e": 0.06}], "angles_degrees": {"Cp–Mg–Cp": [137], "Cp–Mg–N": [111]}, "centre's_charge_e": {"intrinsic": 1.74, "Bader": 1.73}, "dipole_moment_D": 4.65, "highest_filled_level_eV": -5.64, "orbital_gap_eV": 5.21, "zero_point_energy_kJ_per_mol": 762.8, "entropy_at_298_K_J_per_mol_K": 524, "strongest_harmonic_infrared_bands_[cm⁻¹,km/mol]": [[400, 80], [783, 451], [1041, 95], [1508, 73], [3001, 189]], "atoms_Å": "Mg 0.000 0.000 0.000; C 1.047 1.914 1.093; C 0.787 2.331 -0.226; C 1.539 1.526 -1.100; C 2.283 0.612 -0.323; C 1.979 0.855 1.038; H 0.626 2.342 1.990; H 0.104 3.113 -0.517; H 1.551 1.597 -2.178; H 2.998 -0.102 -0.703; H 2.431 0.375 1.893; C -2.187 -0.936 0.266; C -1.796 -1.140 -1.079; C -1.729 0.124 -1.704; C -2.079 1.100 -0.754; C -2.352 0.452 0.465; H -2.398 -1.702 0.997; H -1.636 -2.091 -1.563; H -1.460 0.307 -2.734; H -2.104 2.165 -0.922; H -2.657 0.929 1.385; C 2.206 -2.420 0.721; N 0.774 -2.183 0.885; C 0.074 -3.336 0.324; C 0.468 -2.087 2.310; H 2.779 -1.611 1.165; H 2.451 -2.478 -0.340; H 2.499 -3.364 1.200; H -0.999 -3.235 0.463; H 0.407 -4.263 0.811; H 0.281 -3.410 -0.743; H 0.762 -3.002 2.843; H -0.602 -1.931 2.448; H 1.001 -1.242 2.745"}}, {"species": "MgCp2", "name": "bis(cyclopentadienyl)magnesium", "formula": "C10H10Mg", "spin": "singlet", "starts_relaxed": {"by the learned potential": 32, "by DFT, until clearly higher": 1}, "in_PBE0-D3(BJ)": {"bonds_to_the_centre": [{"ligand": "Cp", "count": 2, "binds": "by 5 of its 5 possible donor atoms", "distances_Å": {"Mg–C": [2.323, 2.323, 2.323, 2.324, 2.324]}, "sum_of_those_bonds'_orders": 0.31, "ligand's_intrinsic_charge_e": -0.9}], "angles_degrees": {"Cp–Mg–Cp": [180]}, "centre's_charge_e": {"intrinsic": 1.79, "Bader": 1.71}, "dipole_moment_D": 0.01, "highest_filled_level_eV": -6.36, "orbital_gap_eV": 6.09, "zero_point_energy_kJ_per_mol": 439.6, "entropy_at_298_K_J_per_mol_K": 390, "strongest_harmonic_infrared_bands_[cm⁻¹,km/mol]": [[502, 90], [797, 558], [1035, 85], [1154, 8], [3247, 12]], "atoms_Å": "Mg 0.000 0.000 0.000; C 0.705 0.125 -2.211; C 1.065 1.336 -1.575; C -0.123 1.995 -1.184; C -1.218 1.192 -1.578; C -0.707 0.036 -2.212; H 1.387 -0.598 -2.632; H 2.071 1.699 -1.426; H -0.184 2.951 -0.685; H -2.263 1.426 -1.433; H -1.291 -0.767 -2.636; C 0.603 0.013 2.243; C 1.249 -1.086 1.632; C 0.253 -1.985 1.184; C -1.008 -1.440 1.519; C -0.792 -0.205 2.173; H 1.090 0.864 2.696; H 2.316 -1.222 1.536; H 0.426 -2.927 0.686; H -1.968 -1.894 1.321; H -1.558 0.448 2.564"}}, {"species": "NMe3", "name": "trimethylamine", "formula": "C3H9N", "smiles": "CN(C)C", "spin": "singlet"}], "run_times": ["search over shapes, conformers and spins, with the learned potential OrbMol-v2, 3 runs (13 to 34 atoms): 18 to 437 s each on 4 vCPUs (AMD EPYC).", "PBE0-D3(BJ) relaxations and vibrations, in the DFT code (34 atoms): 403 s on 16 vCPUs (AMD EPYC).", "single points in four functionals, with PBE0's charges and bond orders, in the DFT code (34 atoms): 207 s on 16 vCPUs (AMD EPYC).", "PBE0-D3(BJ) relaxations and vibrations, in the DFT code (21 atoms): 76 s on 8 vCPUs (AMD EPYC).", "single points in four functionals, with PBE0's charges and bond orders, in the DFT code (21 atoms): 90 s on 8 vCPUs (AMD EPYC).", "PBE0-D3(BJ) relaxations and vibrations, in the DFT code (13 atoms): 19 s on 4 vCPUs (AMD EPYC).", "single points in four functionals, with PBE0's charges and bond orders, in the DFT code (13 atoms): 40 s on 4 vCPUs (AMD EPYC).", "CCSD(T) in a triple-zeta basis, and MP2 in a quadruple-zeta one, in the DFT code (34 atoms): 65 s on one H200.", "CCSD(T) in a triple-zeta basis, and MP2 in a quadruple-zeta one, in the DFT code (21 atoms): 328 s on 32 vCPUs (AMD EPYC).", "CCSD(T) in a triple-zeta basis, and MP2 in a quadruple-zeta one, in the DFT code (13 atoms): 22 s on 8 vCPUs (AMD EPYC).", "PBE0-D3(BJ) single points of the two unrelaxed fragments, in the DFT code (21 atoms): 13 s on 8 vCPUs (AMD EPYC)."]}